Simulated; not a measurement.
{"formula": "Na3AgO2", "space_group": "Ibam", "property": "point defect", "of": {"defect": "O vacancy"}, "method": {"name": "r²SCAN supercell at one k-point, searched from several starting structures in PBEsol, corrected for its size, and set against HSE06's band edges", "program": "VASP 6.6.1, with our DFT code for the band edges and the permittivity, and pydefect 0.10.1 for the correction", "known_error": "Seven anion vacancies' levels were 0.6 eV from measured ones on average; formation energies were 0.5 eV off for Schottky and Frenkel pairs, nearly all in halides, and a like calculation of neutral oxygen vacancies was 0.8 eV off."}, "notes": ["Charges from +2 to 0 were calculated, in a supercell of 60 atoms whose images lie 10.2 Å apart. There, at one mean-value k-point, away from Γ, VASP relaxed six defect structures with PBEsol, and then, with r²SCAN, the best at each charge that the defect held. A relaxation stops, often at its first step in the second functional, once it is predicted to gain under 4 meV more in the first or 8 meV in the second, and that gain is counted. One that runs out of steps may have up to 50 meV left. The size correction (after Kumagai and Oba) uses a static permittivity of 6.8 to 7.1 by axis.", "O₂ is taken as no richer than at 1000 K and 1 bar, and all else is at 0 K.", "The remaining notes are on the crystal's structure and ground state.", "r²SCAN puts Cu's and Ag's filled d levels too high, so such a compound's gap is typically 0.8 to 1.5 eV too narrow, and can close."], "caution": "Some of these results are doubtful; see the notes after them.", "values": {"host_band_gap_eV": 2.28, "stable_charges": [1, 0], "further_charges_may_be_stable": true, "transition_levels": [{"charges": "+1/0", "above_valence_band_eV": 0.84, "below_conduction_band_eV": 1.43}], "formation_energy_with_fermi_level_at_valence_band_top_eV": {"+2": 1.49, "+1": 1.39, "0": 2.23}, "formation_energy_with_fermi_level_in_mid_gap_eV": 2.23, "growth_for_these_energies": {"favours_the_defect": "most", "chemical_potentials_from_elements_at_0_K_eV": {"O": -1.73}, "in_equilibrium_with": ["elemental Ag", "solid Na₂O from the Materials Project"]}, "opposite_growth": {"chemical_potentials_from_elements_at_0_K_eV": {"O": -1.1}, "in_equilibrium_with": ["O₂ gas at 1000 K and 1 bar"], "adds_to_formation_energy_eV": 0.63}, "unpaired_electrons": {"+1": 1, "0": 0}, "capture_of_a_carrier": {"charge_before": 1, "captures": "electron", "zero_phonon_line_eV": 1.43, "relaxation_energy_eV": 0.4, "mean_phonon_energy_meV": 39, "huang_rhys_factor": 10.2, "classical_barrier_to_nonradiative_capture_eV": 0.68, "emission_peak_if_radiative_eV": 1.04, "emission_width_at_300_K_eV": 0.37}}, "structure": {"cell": {"a": 5.432, "b": 10.843, "c": 5.882}, "sites": [["Na", "4a", 0, 0, 0.25], ["Na", "8g", 0, 0.2604, 0.25], ["Ag", "4d", 0.5, 0, 0], ["O", "8j", 0.2258, 0.1353, 0]], "relaxed_in": "r²SCAN", "starting_structure": "a measured one from the Crystallography Open Database"}, "ground_state": {"method": "r²SCAN", "program": "our DFT code", "energy_above_hull_meV_per_atom": 0, "magnetic_order": "none"}, "notes_on_the_results": {"notes": ["Aligned by the mean electrostatic potential, HSE06's valence-band top lies 0.53 eV below r²SCAN's, and its conduction-band bottom 0.20 eV above r²SCAN's, whose gap is 1.55 eV with the supercell's settings. Unless it is said below, a deep level stays put while those edges move, so its depth changes by that edge's shift.", "At a charge of +1, with one unpaired electron and 48% of the atoms' spin on three Ag and one O, its nearest Ag (at first 2.09 Å away) moves about 0.1 Å inwards, and its 6 nearest Na (at first 2.35 to 2.41 Å away) move about 0.2 Å outwards. At a charge of 0, its nearest Ag (at first 2.09 Å away) moves about 0.25 Å inwards, and its 6 nearest Na (at first 2.35 to 2.41 Å away) move about 0.15 Å outwards.", "At a charge of +1 the defect can capture an electron from the conduction-band bottom, which frees 1.43 eV. The atoms then move, by 2.1 amu^½ Å in mass-weighted distance, and give 0.40 eV to phonons, so the emission peaks at 1.04 eV. Of that relaxation, 0.23 eV is the correction for the cell's size, mostly for the ions' polarisation beyond it. The motion and its forces are only those within the cell. By the forces that set off that motion, the phonons' mean energy is 39 meV, and so the Huang–Rhys factor is 10. That makes the band 0.29 eV wide at half its height in the cold, and 0.37 eV at 300 K. The two states' parabolas cross 0.68 eV up, which is the classical barrier to capture without light. Any error in HSE06's gap passes into these energies. Stiff modes rule the phonons' mean energy, so the Huang–Rhys factor is a lower bound. In our tests in GaN, this method's emission peaks were 0.15 to 0.9 eV too low.", "No run was made at a negative charge, since the search stops where PBEsol shows no level of the defect's own for more electrons, so such a state isn't ruled out.", "The remaining notes are on the crystal's structure and ground state.", "Learned potentials relaxed some other structures of this formula and put them higher, and DFT didn't calculate them, so one may still be lower."]}, "run_times": {"this_property": ["Our DFT code, r²SCAN single point (12 atoms, 72 k-points): 8 s on 4 vCPUs (AMD EPYC).", "Our DFT code, HSE06 single point with band energies (12 atoms, 75 k-points, bands at 1 k-point): 37 s on 16 vCPUs (AMD EPYC).", "Our DFT code, r²SCAN single point with band energies (12 atoms, 135 k-points, bands at 4 k-points): 12 s on 4 vCPUs (AMD EPYC).", "Our DFT code, r²SCAN DFPT Γ-point phonons, permittivity and Born charges with their ground state (12 atoms, 96 k-points, further k-points of its own for the field's response): 38 s on 16 vCPUs (AMD EPYC).", "pydefect, finite-size charge corrections, 7 runs: 2 s each on 4 vCPUs, summing to 14 s.", "Its runs, timed or not, include those on the perfect crystal, and any on an element, but not those behind its hull of competing phases."]}}